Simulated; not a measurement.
{"formula": "Ag2Zr(SeO3)2F2", "space_group": "Cmce", "property": "point defect", "of": {"defect": "Ag vacancy", "site": ["Ag", "8e", 0.25, 0.2328, 0.25]}, "method": {"name": "HSE06 supercell at one k-point, with the atoms held where r²SCAN left them after a search in PBEsol, and corrected for its size", "program": "VASP 6.6.1, with our DFT code for the band gap and the permittivities, and pydefect 0.10.1 for the correction"}, "notes": ["Charges from +1 to −1 were calculated, in a supercell of 104 atoms whose images lie 9.7 Å apart. There, at one mean-value k-point, away from Γ, VASP relaxed eleven defect structures with PBEsol, and then, with r²SCAN, the best at each charge that the defect held. A relaxation stops, often at its first step in the second functional, once it is predicted to gain under 4 meV more in the first or 8 meV in the second, and that gain is counted. One that runs out of steps may have up to 50 meV left. The size correction (after Kumagai and Oba) uses a static permittivity of 8.8 to 10.7 by axis. Of two sites it is on the one that is lowest at a charge of −1, by 0.23 eV in PBEsol. Its other charges were started only there, and on another site its levels may differ.", "The remaining notes are on the crystal's structure and ground state.", "r²SCAN puts Cu's and Ag's filled d levels too high, so such a compound's gap is typically 0.8 to 1.5 eV too narrow, and can close."], "caution": "Some of these results are doubtful; see the notes after them.", "values": {"host_band_gap_eV": 3.75, "stable_charges": [0, -1], "further_charges_may_be_stable": true, "transition_levels": [{"charges": "0/-1", "above_valence_band_eV": null, "below_conduction_band_eV": null}]}, "structure": {"cell": {"a": 7.404, "b": 31.432, "c": 6.29}, "sites": [["Ag", "8d", 0.2204, 0, 0], ["Ag", "8e", 0.25, 0.2328, 0.25], ["Zr", "8e", 0.25, 0.1193, 0.25], ["Se", "8f", 0, 0.0756, 0.6623], ["Se", "8f", 0, 0.182, 0.8721], ["O", "8f", 0, 0.0243, 0.7364], ["O", "8f", 0, 0.2353, 0.9161], ["O", "16g", 0.183, 0.0741, 0.491], ["O", "16g", 0.1823, 0.1685, 0.0259], ["F", "8f", 0, 0.0933, 0.1215], ["F", "8f", 0, 0.1453, 0.3869]], "relaxed_in": "r²SCAN", "starting_structure": "a measured one from the Crystallography Open Database"}, "ground_state": {"method": "r²SCAN", "program": "our DFT code", "energy_above_hull_meV_per_atom": 0, "magnetic_order": "none"}, "notes_on_the_results": {"notes": ["VASP then ran HSE06 on two of the defect's structures and on the perfect cell, with the atoms held. Those are the states that were stable in r²SCAN or might become so, and the hybrid hasn't tested any other charge. The valence-band top is the perfect cell's highest level, moved by r²SCAN's step from its k-point to the true top, and the gap of 3.8 eV is HSE06's by our DFT code.", "As the Fermi level rises through the gap, the defect's charge goes from 0 to −1. (0/−1) isn't settled: at a charge of 0, no state was found that holds its hole, but with a calculated band mass of 2.7 free-electron masses that would be bound too tightly for a hydrogen-like model. It isn't known whether the defect can turn positive.", "Counting from the valence-band top, the study from r²SCAN's energies, in the same gap, has (0/−1) not settled.", "At a charge of −1, its 6 nearest O (at first 2.35 to 2.80 Å away) move about 0.1 Å outwards.", "In HSE06 some of the charge is in a band at a charge of 0, so that state is left out.", "These further numbers aren't settled. A state at a charge of 0 isn't counted, since some of the charge is in a band. If it is counted, then by HSE06's own states, at 0 and −1, (0/−1) lies 0.05 eV inside the valence band. The energy of so spread a hole depends on the cell. At its one k-point, the perfect crystal's highest filled level lies 0.05 eV below the valence-band top, and the hole gains up to 0.09 eV by exchange with itself.", "HSE06 often makes so wide a gap too narrow, by a few tenths of an eV or, in the widest, by over 2 eV, so levels may lie further from one edge or both than is given, and one just inside the true gap may be missed."], "on_the_method": {"known_error": "This sort of defect wasn't checked systematically, but donors' levels deeper than 0.1 eV were 0.3 eV from measured ones on average, and anion vacancies' 0.5 eV."}}, "run_times": {"this_property": ["Our DFT code, r²SCAN single point (52 atoms, 12 k-points): 22 s on 4 vCPUs (AMD EPYC).", "Our DFT code, HSE06 single point (52 atoms, 12 k-points): 2.9 min on 32 vCPUs (AMD EPYC).", "Our DFT code, r²SCAN single point with band energies (52 atoms, 32 k-points, bands at 4 k-points): 14 s on 16 vCPUs (AMD EPYC).", "Our DFT code, r²SCAN DFPT Γ-point phonons, permittivity and Born charges with their ground state (52 atoms, 32 k-points, further k-points of its own for the field's response): 7.3 min on 16 vCPUs (AMD EPYC).", "pydefect, finite-size charge corrections, 14 runs: 2 to 3 s each on 4 vCPUs, summing to 35 s.", "Its runs, timed or not, include those on the perfect crystal, and the semilocal search for the defect's structures."]}}